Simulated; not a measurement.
{"formula": "Nb2SnC", "space_group": "P6_3/mmc", "property": "relaxed structure and ground state", "method": {"name": "rVV10", "program": "VASP 6.6.1", "in_general": "The crystal is relaxed with density functional theory in VASP, a plane-wave PAW code, using rVV10, a nonlocal van der Waals functional, with spin. DFT starts from a learned potential's guess (PET-MAD or PET-OMat) where that lies near the starting structure, and from the starting structure too where the guess goes far. A few collinear magnetic orders are tried wherever a moment survives, and the relaxation keeps the starting symmetry unless such an order lowers it. All this is at 0 K, for perfectly ordered crystals, without zero-point energy, spin–orbit coupling or a Hubbard U. VASP gives the energies, forces and stresses, and our own optimiser moves the atoms and the cell, with the stress corrected for the finite cutoff."}, "structure": {"cell": {"a": 3.294, "c": 13.96}, "sites": [["Nb", "4f", "1/3", "2/3", 0.5822], ["Sn", "2c", "1/3", "2/3", 0.25], ["C", "2a", 0, 0, 0]], "relaxed_in": "rVV10", "starting_structure": "a calculated one from the Materials Project", "before_relaxation": {"space_group": "P6_3/mmc", "cell": {"a": 3.283, "c": 13.769}, "sites": [["Nb", "4f", "1/3", "2/3", 0.5833], ["Sn", "2c", "1/3", "2/3", 0.25], ["C", "2a", 0, 0, 0]]}}, "values": {"volume_Å3_per_atom": 16.39, "density_g_per_cm3": 8.02, "formation_energy_eV_per_atom": -0.365, "band_gap_eV": 0.0, "magnetic_order": "none"}, "notes_on_the_results": {"notes": ["Relaxed Nb₂SnC: space group P6_3/mmc, 8 atoms in the primitive cell, 16.39 Å³ per atom, 8.02 g/cm³", "Neighbours: Nb has 3 C at 2.22 Å, 9 Nb (3 at 2.98 and 6 at 3.29 Å) and 3 Sn at 3.02 Å. Sn has 6 Nb at 3.02 Å and 6 Sn at 3.29 Å [anticuboctahedron]. C has 6 Nb at 2.22 Å [CNb₆ octahedron, angles 84 to 96°].", "Formation energy: −0.365 eV per atom, from bcc Nb (space group Im-3m), grey Sn (space group Fd-3m) and graphite (space group P6_3/mmc).", "Magnetism: no moments. No lower state came from starting with parallel spins.", "Band gap (rVV10): none, so it is a metal. The density of states at the Fermi level, averaged over about 0.1 eV, is 0.45 per eV per atom."]}, "run_times": {"this_calculation": ["VASP, rVV10 single point, 4 runs (8 atoms): from 43 s (300 k-points, light settings) to 68 s (432 k-points) on 16 vCPUs (AMD EPYC), summing to 3.6 min.", "The learned potential PET-OMat, finite-difference Hessian to precondition DFT's relaxation, 2 runs (8 atoms): 9 to 11 s each on 4 vCPUs (AMD EPYC).", "VASP, rVV10 relaxation, 2 runs (8 atoms): 3.3 min (243 k-points, 4 steps) and 3.5 min (432 k-points, 3 steps) on 16 vCPUs (AMD EPYC).", "VASP, rVV10 single point with band energies (8 atoms, 432 k-points, bands at 96 k-points): 83 s on 16 vCPUs (AMD EPYC).", "Together these used 3.2 vCPU-hours."]}}